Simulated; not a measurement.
{"formula": "K2Mo2O5(SeO3)2", "space_group": "Pnma", "property": "spin–orbit splittings at the band edges", "method": {"name": "r²SCAN with spin–orbit coupling", "program": "dft", "known_error": "In our tests on 11 semiconductors with no atom heavier than tellurium, r²SCAN's split-off energies were typically 5% under the measured ones (in Carrier and Wei, arXiv:cond-mat/0403409), while its gaps are usually too narrow, and its spin splittings have had only one test against measurement (Sakano et al., arXiv:1205.3005)."}, "notes": ["The bands, and so the gap, were made self-consistent with spin–orbit coupling, with no atom moved.", "The crystal has an inversion, which with time reversal keeps every level twofold, so no band's spins are split.", "Coordinates of k are in the reciprocal axes of the conventional cell.", "The remaining notes are on the crystal's structure and ground state.", "In a wide-gap oxide of Ti, V, Nb, Ta, Mo or W, the gap in r²SCAN is typically 0 to 15% below the measured edge of absorption, by our tests."], "structure": {"cell": {"a": 10.296, "b": 14.74, "c": 6.737}, "sites": [["K", "4a", 0, 0, 0], ["K", "4c", 0.028, 0.25, 0.0283], ["Mo", "8d", 0.1658, 0.1264, 0.4804], ["Se", "8d", 0.1607, 0.6145, 0.5094], ["O", "4c", 0.1228, 0.25, 0.4276], ["O", "8d", 0.0333, 0.6048, 0.6654], ["O", "8d", 0.0888, 0.1157, 0.7062], ["O", "8d", 0.1756, 0.6433, 0.0455], ["O", "8d", 0.1833, 0.5053, 0.4195], ["O", "8d", 0.2084, 0.127, 0.1595]], "relaxed_in": "r²SCAN", "starting_structure": "a calculated one from the Materials Project"}, "values": {"r²SCAN_gap_without_the_coupling_eV": 3.07, "r²SCAN_gap_with_the_coupling_eV": 3.05, "valence_top_at": "Γ", "conduction_bottom_at": "near k = (0, 0.25, 0)", "valence_spin_splitting_meV": 0, "valence_spin_splitting_coefficient_α_eV_Å": 0, "conduction_spin_splitting_meV": 0, "conduction_spin_splitting_coefficient_α_eV_Å": 0}, "ground_state": {"method": "r²SCAN", "program": "dft", "energy_above_hull_meV_per_atom": 0, "magnetic_order": "none"}, "notes_on_the_results": {"notes": ["Without the coupling, neither edge is a threefold level that lies clear of the other bands, so no split-off energy is given."]}, "run_times": {"this_property": ["r²SCAN+SOC single point with band energies (68 atoms, 12 k-points, with a search for the band edges over many further k-points): 57 s on 16 vCPUs (AMD EPYC)."]}}